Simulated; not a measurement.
{"formula": "TlMnCl3", "space_group": "Pnma", "property": "electric field gradients and quadrupole couplings", "method": {"name": "r²SCAN+U (U = 1.7 eV on Mn)", "program": "dft", "known_error": "In our tests on 74 crystals, none a known magnet or with a U, 83 quadrupole couplings lay typically 10% from the measured ones, but small ones can be far off, and in four salts with nearly degenerate d orbitals Fe's Mössbauer splittings were mostly 1.6 to 3 times too large."}, "notes": ["The gradients are for atoms at rest. Vzz is the tensor's principal value of largest size. A coupling is the size of eQVzz/h, for the isotope's tabulated quadrupole moment Q (Stone, IAEA, INDC(NDS)-0833, 2021). A site's number counts its element's sites in the structure's order.", "Spin–orbit coupling is left out, which can move the gradients at and beside Tl. In our tests it moved some heavy elements' by next to nothing, and Bi's in Bi₂Se₃ by over half.", "We haven't compared a gradient at Tl with measurement, so the known error doesn't cover it.", "The gradients are those of the magnetic state, whose order, uneven filling of the orbitals or slight distortion can give a site a gradient or an asymmetry that the structure's symmetry forbids. Where it makes a site's atoms differ, the largest is given. An NQR line leaves out the hyperfine field of that order, which would split it.", "The remaining notes are on the crystal's structure and ground state.", "In our tests on five chlorides and bromides, the gap in r²SCAN with a U was up to 1.5 eV too narrow.", "With spin–orbit coupling a gap in r²SCAN+U is usually too narrow, so it needn't be nearer the real one than the gap without.", "r²SCAN+U can choose the wrong magnetic order, or give one to a crystal that really has none."], "caution": "The crystal's structure or ground state is in some doubt; see the notes after the results.", "values": {"sites": {"Tl": {"Vzz_1e21_V_per_m2": 3.65, "asymmetry": 0.7}, "Mn": {"Vzz_1e21_V_per_m2": 0.171, "asymmetry": 0.29, "isotope": "55Mn", "quadrupole_coupling_size_MHz": 1.37, "highest_NQR_line_MHz": 0.403}, "Cl1": {"Vzz_1e21_V_per_m2": 8.76, "asymmetry": 0.08, "Vzz_axis": "along b (towards a neighbouring Mn)", "isotope": "35Cl", "quadrupole_coupling_size_MHz": 17.3, "highest_NQR_line_MHz": 8.66}, "Cl2": {"Vzz_1e21_V_per_m2": 8.78, "asymmetry": 0.03, "Vzz_axis": "towards a neighbouring Mn", "isotope": "35Cl", "quadrupole_coupling_size_MHz": 17.3, "highest_NQR_line_MHz": 8.68}}}, "structure": {"cell": {"a": 7.092, "b": 10.077, "c": 7.074}, "sites": [["Tl", "4c", 0.0303, 0.25, 0.5052], ["Mn", "4a", 0, 0, 0], ["Cl", "4c", 0.4976, 0.25, 0.4552], ["Cl", "8d", 0.2189, 0.5226, 0.2812]], "relaxed_in": "r²SCAN+U (U = 1.7 eV on Mn)", "starting_structure": "a calculated one from the Materials Project"}, "ground_state": {"method": "r²SCAN+U", "program": "dft", "energy_above_hull_meV_per_atom": 9, "magnetic_order": "antiferromagnetic"}, "notes_on_the_results": {"notes": ["By Löwdin's projections, Cl1's p orbital along the axis of Vzz holds 1.82 electrons, and the two across it 1.89 each on average; Cl2's p orbital along the axis of Vzz holds 1.81 electrons, and the two across it 1.89 each on average. These counts move charge from anions to cations, so they compare only between sites with like neighbours, and to about 0.03 electron. In our tests an imbalance of under 0.2 electron followed the gradient poorly.", "The remaining notes are on the crystal's structure and ground state.", "The crystal lies 9 meV per atom above another structure of this formula, one from the Materials Project in space group Pnma too but with its atoms arranged differently."]}, "run_times": {"this_property": ["r²SCAN+U single point with electric field gradients (20 atoms, 72 k-points, spin-polarised): 49 s on 16 vCPUs (Intel Xeon).", "r²SCAN+U single point (20 atoms, 72 k-points, spin-polarised): 61 s on 16 vCPUs (Intel Xeon).", "Together these used 29 vCPU-minutes."]}}